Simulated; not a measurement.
{"formula": "AmSe2I2", "space_group": "P-1", "property": "orbital make-up of the electronic states", "method": {"name": "r²SCAN+rVV10, with Löwdin's projections of the states", "program": "our DFT code", "known_error": "In our tests on 61 crystals, our DFT code and VASP agreed within 0.05 eV on a centre and 1 point on a share nine times in ten, but another choice of orbitals often changes a share by 10 to 60% of itself, and typically moves a centre by 0.1 eV, or by 0.3 for an early metal's d and 0.7 for a metal's p."}, "notes": ["Our DFT code projects the states on free atoms' orbitals, made orthogonal by Löwdin's method, and our own script averages over energy, so counts and shares are approximate.", "A shell's centre is the mean energy of the middle 80% of its filled states, over all its element's atoms, and its marks are the means around their 10% and 90% points. Its count includes its share of the bonds, so a formally empty shell has one too.", "Energies are from the Fermi level, and states are counted down to −12 eV, or −17 for Am 6d, Se 4p and I 5p. A shell may have gaps between its marks, so its centre is a mean and needn't be a level. Weight in a distant band can pull a mark far out, and the centre too.", "In reality the 5f states of Am are much changed by spin–orbit coupling and by correlation, which are left out, so their figures are only a rough guide.", "Densities of states are of both spins, and are converged to about 5%, except beside narrow peaks and in dips. Those at the Fermi level are averaged over about 0.1 eV, so beside a steep edge they take in its tail.", "The rest of the states lies in shells that aren't named, such as most elements' outer s, or in no orbital, as between the atoms. Most metals' empty p shells aren't projected on, so their neighbours' counts and shares take in part of that weight.", "The d shell of Am is wide enough to take in part of the neighbours' states, so its weight in the filled states and at the Fermi level can be too high.", "These states are calculated without spin–orbit coupling, which would split I 5p and Se 4p.", "The remaining notes are on the crystal's structure and ground state.", "Nearly all the compounds of Am from which the hull is built are copies of like elements' compounds, so a missing competing phase is likelier than usual.", "A partly filled 5f shell has several states in r²SCAN, and a calculation can end in one that is up to 0.1 eV per atom above the lowest, with another gap and another ranking of the magnetic orders. In our tests against measurement, r²SCAN bound trivalent americium too weakly, by about 0.8 eV for each Am atom, and tetravalent by 0.4. So it can make americium divalent where it really isn't.", "The ground state's moments on americium are the spins alone, without the orbital moments that spin–orbit coupling brings. In trivalent americium, the usual kind, the orbital moment cancels the spin, so americium may really have no moment.", "r²SCAN+rVV10 can give a metal moments that are too large, or that the real one lacks, and can choose the wrong order."], "caution": "The crystal's structure or ground state is in some doubt; see the notes after the results.", "structure": {"cell": {"a": 7.629, "b": 7.665, "c": 7.968, "alpha": 86.82, "beta": 63.88, "gamma": 59.16}, "sites": [["Am", "2i", 0.1515, 0.1479, -0.0027], ["Se", "2i", 0.15, 0.956, 0.6791], ["Se", "2i", 0.2039, 0.7556, 0.1192], ["I", "2i", 0.2971, 0.4247, 0.7371], ["I", "2i", 0.3295, 0.2067, 0.2663]], "relaxed_in": "r²SCAN+rVV10", "starting_structure": "a guess, made by putting other elements into another crystal's structure, with its cell estimated from like compounds, by learned potentials and a fit to DFT's volumes"}, "values": {"filled_shells": {"Am 6d": {"electrons_per_atom": 2.1, "centre_eV": null, "lower_mark_eV": null, "upper_mark_eV": -1.1}, "Am 5f": {"electrons_per_atom": 6.4, "centre_eV": -0.87, "lower_mark_eV": -1.7, "upper_mark_eV": -0.4}, "Se 4p": {"electrons_per_atom": 4.1, "centre_eV": -2.68, "lower_mark_eV": null, "upper_mark_eV": -0.5}, "I 5p": {"electrons_per_atom": 5.1, "centre_eV": -1.95, "lower_mark_eV": -3.3, "upper_mark_eV": -0.8}}, "states_at_the_fermi_level_per_eV_per_atom": 0.3, "mean_states_per_eV_per_atom_in_ranges_from_the_fermi_level": {"−1.5 to 0 eV": 1.51, "−0.3 to 0 eV": 0.64, "0 to 0.3 eV": 0.36, "0 to 1.5 eV": 0.27}, "shares_at_the_fermi_level_percent": {"Am 5f": 41, "Se 4p": 29, "I 5p": 23, "Am 6d": 4, "the rest": 2}, "states_at_the_fermi_level_per_eV_per_atom_of_its_element": {"Am 6d": 0.067, "Am 5f": 0.63, "Se 4p": 0.22, "I 5p": 0.18}}, "ground_state": {"method": "r²SCAN+rVV10", "program": "our DFT code", "energy_above_hull_meV_per_atom": 66, "magnetic_order": "antiferromagnetic"}, "notes_on_the_results": {"notes": ["Part of Am 6d lies far down, among the s bands, which pull its lower mark down to −12.7 eV, and can pull its centre too, which comes out at −4.38 eV, so neither is given as a value.", "Part of Se 4p lies far down, among the s bands, which pull its lower mark down to −4.9 eV, so that isn't given as a value.", "Within 1.5 eV of the Fermi level the density of states, per eV and atom and averaged over about 0.1 eV, is highest (2.33) at −0.60 eV. It stays above half of that from −2.78 to −0.33 eV, which reaches beyond those 1.5 eV. Within 1.5 eV of the Fermi level it is lowest (0.000) at the upper end of that range.", "The remaining notes are on the crystal's structure and ground state.", "r²SCAN puts the filled 5f levels of americium too high and the empty ones too low, which can close a gap. Such salts are usually insulators, so the real crystal may well have a gap."]}, "run_times": {"this_property": ["Our DFT code, r²SCAN+rVV10 single point with density of states (20 atoms, 108 k-points, 500-point k-mesh for the density of states, spin-polarised): 12 min on 16 vCPUs (Intel Xeon)."]}}